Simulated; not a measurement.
{"material": "amorphous As₄₂Se₅₈", "nominal_atomic_percent": {"As": 42.0, "Se": 58.0}, "how_its_cells_were_made": "A learned potential (a NEP) cooled 6 melts of about 100 atoms (starting temperature 1200 K) at 0.7 K/ps, under 0.3 GPa, and another, PET-MAD, annealed them. VASP, in r²SCAN+rVV10 without spin, then relaxed each glass's atoms and volume at 0 K. The melts were cooled under a load, which was chosen to bring six trial glasses near their measured densities. So fast a quench leaves more disorder than a real glass has, and the composition may really crystallise or unmix.", "cells": 6, "density": {"method": "The volume that VASP's r²SCAN+rVV10 gave after the learned potential's quench.", "known_error": "It was about 4% under the measured density in 32 chalcogenide glasses and films.", "g_per_cm3": 4.45}, "thermal_conductivity": {"method": "Calculated by the harmonic theory of Allen and Feldman, in r²SCAN+rVV10 without spin, by our plane-wave PAW DFT code. That relaxed each cell's atoms again at its volume, to 0.003 eV/Å, and found its force constants by perturbation theory, at 300 eV and Γ. They were interpolated to 4×4×4 wavevectors, with the long-ranged forces of the Born charges. A mode's diffusivity sums its couplings to the others by the heat flux, and we gave that sum's delta function a Gaussian's standard deviation of 0.38 to 0.39 meV, which is four spacings of the lower half of the modes. The modes have Bose–Einstein statistics, and the structure is frozen at every temperature. Anharmonicity, the long free paths of sound waves, any electrons' heat and a film's interfaces are left out.", "known_error": "It usually reads low, and it failed its check on changes. For about 35 chalcogenide glasses and films at room temperature, it gave a median of about 0.75 of the measured value, and 0.6 to 1.15 for eight in ten. Most bulk selenides read about 0.7, as did Ge₂Sb₂Te₅, the best-measured film, while one laboratory's films and two Te-rich glasses mostly read high. It followed the changes among bulk Ge–Ga–Se glasses, but among like tellurides it did worse than assuming none. Other temperatures are unchecked, and many such glasses soften or crystallise below 600 K.", "numerical_tests": "In tests on about ten chalcogenide cells, another k-point moved the value at 300 K by up to 4%, and the recommended 500 eV by about 1% at most. Leaving out the Born charges' forces lowered it by 2 to 6%. VASP's force constants, with our own sum, gave 7% more in one cell. Twice the atoms moved GeSe₂'s by −1 ± 3%.", "cautions": ["Some of these results are doubtful; see the notes after them."], "at_300_k_w_per_m_k": 0.154, "its_standard_error_over_the_cells": 0.003, "by_cell_at_300_k_w_per_m_k": {"1": 0.154, "2": 0.155, "3": 0.142, "4": 0.149, "5": 0.155, "6": 0.167}, "thermal_diffusivity_at_300_k_mm2_per_s": 0.113, "by_temperature_w_per_m_k": {"100 K": 0.136, "150 K": 0.146, "200 K": 0.15, "250 K": 0.152, "300 K": 0.154, "400 K": 0.155, "500 K": 0.156, "600 K": 0.156}, "notes_on_the_results": {"cautions": ["In cell 2, some interpolated modes away from Γ are imaginary, and are left out."]}}, "minimum_thermal_conductivity": {"method": "Cahill and Pohl's formula, for comparison, with the speeds of sound from Voigt's averages of VASP's r²SCAN+rVV10 elastic constants. For those a learned potential proposed how the ions follow a strain.", "known_error": "It reads high. For about 35 chalcogenides, the value at 300 K was a median 1.3 times the measured one, and 1.1 to 2.1 for eight in ten. Such cells' Young's moduli average about 14% under the measured ones, so the speeds are probably a little low.", "longitudinal_and_transverse_speeds_km_per_s": [2.19, 1.15], "at_300_k_w_per_m_k": 0.26, "at_high_temperature_w_per_m_k": 0.27}, "thermodynamics": {"method": "Our harmonic sums over the same r²SCAN+rVV10 modes of our DFT code, at constant volume.", "known_error": "They weren't checked against measurements. They leave out anharmonicity, expansion, the glass transition and the configurational entropy.", "heat_capacity_j_per_g_k": {"100 K": 0.225, "150 K": 0.269, "200 K": 0.289, "250 K": 0.3, "300 K": 0.307, "400 K": 0.314, "500 K": 0.317, "600 K": 0.319}, "vibrational_entropy_at_300_k_j_per_k_and_mole_of_atoms": 41.8, "zero_point_energy_mev_per_atom": 26.2}, "vibrations": {"method": "Our sums over the same harmonic r²SCAN+rVV10 modes and Allen–Feldman diffusivities of our DFT code, with the cells pooled. A participation ratio is 1 where all atoms share a mode's energy equally.", "known_error": "They weren't checked against measurements. In four cells of various glasses, VASP's wavenumbers agreed within about 5 cm⁻¹ (root mean square). So small a cell describes the lowest band poorly, and overstates a localised mode's participation ratio.", "columns": ["per cent of the modes", "their mean diffusivity in mm²/s", "per cent of the conductivity at 300 K", "their mean participation ratio at Γ", "per cent of the infrared intensity at Γ, by the Born charges of every cell"], "by_wavenumber_per_cm": {"0 to 20": [3.2, 0.393, 11.6, 0.42, 0.1], "20 to 40": [9.3, 0.276, 23.8, 0.49, 0.6], "40 to 60": [10.7, 0.199, 19.9, 0.47, 1.4], "60 to 80": [10.1, 0.141, 13.2, 0.44, 2.0], "80 to 100": [9.8, 0.11, 10.0, 0.42, 2.4], "100 to 120": [8.5, 0.079, 6.1, 0.35, 2.3], "120 to 140": [5.6, 0.038, 1.9, 0.23, 1.3], "140 to 160": [2.4, 0.008, 0.2, 0.08, 1.2], "160 to 180": [0.6, 0.009, 0.0, 0.05, 2.9], "180 to 200": [2.3, 0.025, 0.5, 0.09, 16.6], "200 to 220": [6.6, 0.047, 2.7, 0.19, 31.0], "220 to 240": [10.8, 0.047, 4.3, 0.29, 20.9], "240 to 260": [11.9, 0.039, 3.8, 0.27, 10.4], "260 to 280": [7.2, 0.034, 2.0, 0.2, 5.9], "280 to 300": [0.9, 0.014, 0.1, 0.1, 0.8], "300 to 320": [0.1, 0.0, 0.0, 0.03, 0.2]}}, "dielectric_response": {"method": "Perturbation theory in r²SCAN+rVV10 by our DFT code, on one shifted k-point, with the ions' part from the harmonic modes at Γ. One soft mode can dominate that part in a cell, so these are medians over every cell.", "known_error": "These weren't checked against measurements, and defect levels in a quenched cell's gap can inflate them. In 99 chalcogenide cells the electronic constant was a median 6% above that of a method in VASP, and the static one 9%. In cell 2, the program warned that the k-points may be too few for this response.", "electronic_dielectric_constant": 8.18, "static_dielectric_constant": 11.2, "mean_born_charges_e": {"As": 1.62, "Se": -1.17}}, "run_times": ["r²SCAN+rVV10 relaxation, perturbation theory with a field and Allen–Feldman sums in our DFT code, 6 runs (100 atoms): 956 to 1,286 s each on 16 vCPUs (AMD EPYC)."]}